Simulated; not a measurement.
{"formula": "BaCa3Zn2", "space_group": "P4mm", "property": "electric field gradients and quadrupole couplings", "method": {"name": "r²SCAN", "program": "dft", "known_error": "In our tests on 74 crystals, 83 quadrupole couplings of various elements lay typically 10% from the measured ones, and within 25% four times in five, though small ones can be far off."}, "notes": ["The gradients are for atoms at rest. Vzz is the tensor's principal value of largest size. A coupling is the size of eQVzz/h, for the isotope's tabulated quadrupole moment Q (Stone, IAEA, INDC(NDS)-0833, 2021). A site's number counts its element's sites in the structure's order."], "caution": "Some of these results are doubtful; see the notes after them.", "values": {"sites": {"Ba": {"Vzz_1e21_V_per_m2": -8.7, "asymmetry": 0.0, "isotope": "137Ba", "quadrupole_coupling_size_MHz": 49.6, "highest_NQR_line_MHz": 24.8}, "Ca1": {"Vzz_1e21_V_per_m2": 1.29, "asymmetry": 0.0, "isotope": "43Ca", "quadrupole_coupling_size_MHz": 1.27, "highest_NQR_line_MHz": 0.272}, "Ca2": {"Vzz_1e21_V_per_m2": 0.0}, "Ca3": {"Vzz_1e21_V_per_m2": 0.71, "asymmetry": 0.0, "isotope": "43Ca", "quadrupole_coupling_size_MHz": 0.699, "highest_NQR_line_MHz": 0.15}, "Zn1": {"Vzz_1e21_V_per_m2": -0.43, "asymmetry": 0.0, "Vzz_axis": "along c", "isotope": "67Zn", "quadrupole_coupling_size_MHz": 1.26, "highest_NQR_line_MHz": 0.378}, "Zn2": {"Vzz_1e21_V_per_m2": -0.39, "asymmetry": 0.0, "Vzz_axis": "along c", "isotope": "67Zn", "quadrupole_coupling_size_MHz": 1.14, "highest_NQR_line_MHz": 0.342}}}, "structure": {"cell": {"a": 3.804, "c": 13.717}, "sites": [["Ba", "1a", 0, 0, 0], ["Ca", "1a", 0, 0, 0.2744], ["Ca", "1b", 0.5, 0.5, 0.4896], ["Ca", "1b", 0.5, 0.5, 0.7446], ["Zn", "1a", 0, 0, 0.6174], ["Zn", "1b", 0.5, 0.5, 0.1588]], "relaxed_in": "r²SCAN", "starting_structure": "a calculated one from the Open Quantum Materials Database"}, "ground_state": {"method": "r²SCAN", "program": "dft", "energy_above_hull_meV_per_atom": 22, "magnetic_order": "none"}, "notes_on_the_results": {"notes": ["At Zn1, a coarser mesh of k-points changes the gradient by 10%.", "At Zn2, a coarser mesh of k-points changes the gradient by 14%.", "At Ca2, Vzz is under 0.005 in size, and is counted as zero.", "At Ba, Ca1 and Ca3, a coarser mesh of k-points may change the gradient by up to a quarter, or by 0.04 × 10²¹ V/m² where it is small."]}, "run_times": {"this_property": ["r²SCAN single point with electric field gradients (6 atoms, 1,936 k-points): 15 s on 16 vCPUs (AMD EPYC).", "r²SCAN single point with electric field gradients (6 atoms, 972 k-points): 38 s on 4 vCPUs (AMD EPYC).", "Together these used 6.5 vCPU-minutes."]}}